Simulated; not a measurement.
{"formula": "PrIr2B2", "space_group": "Fddd", "property": "phonon spectrum", "method": {"name": "harmonic phonons by finite displacements in r²SCAN", "program": "Our DFT code for the forces and phonopy 4.13 for the interpolation, with our own scripts for the force constants and sums", "known_error": "In our tests on crystals that r²SCAN makes metals without moments, the entropy at 298 K was typically 2% from the measured one and at worst 13% too low (13 crystals), the highest optical frequency at Γ, without any longitudinal shift, typically 4% and at worst 14% (14), and the zone's boundary wasn't tested."}, "notes": ["The force constants are from frozen waves at 5 distinct wavevectors, on a superlattice that is at least 11 Å across.", "The electrons are smeared by 0.15 eV, which weakens any anomaly that comes from the Fermi surface.", "The sums over the modes are given whether or not the crystal survives to each temperature, and leave out anharmonicity, thermal expansion and the electrons' part.", "The sums also lack the part of the 4f electrons that are held in the core.", "The k-points can move a metal's low modes far: in our tests a denser mesh raised one by half in one metal, and made a large imaginary one real in another.", "An instability that the Fermi surface causes between the calculated wavevectors could be missed, as could a weak one to a uniform strain.", "The Debye temperature is that of a Debye spectrum with the same mean frequency, and can lie far from the usual one, which rests on the sound waves.", "The dispersion's lines are in the reciprocal axes of the conventional cell, and run from Γ up to the wave that doubles the primitive cell. A point with * is interpolated, which is least sure for the lowest branches, and can make a real mode imaginary.", "Wavevectors q are in the reciprocal axes of the conventional cell.", "Our tests of these vibrations against measurement had no crystal with a partly filled 4f shell in the core.", "The values leave out spin–orbit coupling.", "The remaining notes are on the crystal's structure and ground state.", "Pr is calculated as trivalent, with its 4f electrons held in the core, so their moment and levels are left out. Its PAW file is pslibrary's, regenerated with an added f projector that was set by agreement with VASP.", "The ground state's values with spin–orbit coupling are our DFT code's without it, plus the changes that VASP finds in r²SCAN, since our DFT code can't add it with our PAW files that hold 4f electrons in the core."], "values": {"has_imaginary_modes": false, "highest_frequency_cm-1": 800, "optical_frequencies_at_gamma_cm-1": [83, 100, 103, 103, 112, 119, 125, 126, 148, 152, 166, 181, 185, 195, 208, 318, 332, 354, 400, 473, 485, 534, 536, 654, 687, 707, 800], "frequencies_at_zone_boundary_cm-1": {"q = (1, 0, 0)": [42, 42, 107, 107, 112, 112, 114, 114, 127, 127, 136, 136, 167, 167, 167, 167, 180, 180, 286, 286, 395, 395, 486, 486, 507, 507, 698, 698, 727, 727], "q = (1/2, 1/2, 1/2)": [53, 63, 63, 80, 87, 106, 108, 120, 125, 135, 136, 138, 152, 160, 161, 168, 194, 203, 310, 337, 358, 377, 481, 490, 520, 522, 667, 707, 716, 756], "q = (0, 0, 1)": [61, 61, 88, 88, 91, 91, 107, 107, 126, 126, 132, 132, 152, 152, 162, 162, 201, 201, 326, 326, 357, 357, 485, 485, 523, 523, 695, 695, 738, 738], "q = (0, 1, 0)": [62, 62, 76, 76, 86, 86, 114, 114, 136, 136, 144, 144, 165, 165, 174, 174, 193, 193, 302, 302, 406, 406, 470, 470, 517, 517, 667, 667, 750, 750]}, "dispersion_cm-1": {"(ζ, 0, 0)": {"ζ = 0": [0, 0, 0, 83, 100, 103, 103, 112, 119, 125, 126, 148, 152, 166, 181, 185, 195, 208, 318, 332, 354, 400, 473, 485, 534, 536, 654, 687, 707, 800], "ζ = 1/2*": [45, 56, 66, 76, 94, 96, 117, 122, 124, 126, 138, 138, 142, 158, 161, 177, 195, 205, 303, 353, 354, 375, 485, 486, 518, 529, 663, 707, 717, 759], "ζ = 1": [42, 42, 107, 107, 112, 112, 114, 114, 127, 127, 136, 136, 167, 167, 167, 167, 180, 180, 286, 286, 395, 395, 486, 486, 507, 507, 698, 698, 727, 727]}, "(0, ζ, 0)": {"ζ = 0": [0, 0, 0, 83, 100, 103, 103, 112, 119, 125, 126, 148, 152, 166, 181, 185, 195, 208, 318, 332, 354, 400, 473, 485, 534, 536, 654, 687, 707, 800], "ζ = 1/2*": [36, 42, 71, 88, 89, 102, 111, 111, 120, 124, 133, 146, 153, 164, 180, 186, 195, 199, 310, 310, 383, 407, 473, 480, 519, 529, 658, 680, 718, 785], "ζ = 1": [62, 62, 76, 76, 86, 86, 114, 114, 136, 136, 144, 144, 165, 165, 174, 174, 193, 193, 302, 302, 406, 406, 470, 470, 517, 517, 667, 667, 750, 750]}, "(0, 0, ζ)": {"ζ = 0": [0, 0, 0, 83, 100, 103, 103, 112, 119, 125, 126, 148, 152, 166, 181, 185, 195, 208, 318, 332, 354, 400, 473, 485, 534, 536, 654, 687, 707, 800], "ζ = 1/2*": [29, 50, 64, 90, 97, 101, 101, 112, 120, 122, 128, 133, 154, 157, 172, 184, 193, 206, 318, 337, 344, 386, 478, 486, 528, 530, 682, 689, 703, 783], "ζ = 1": [61, 61, 88, 88, 91, 91, 107, 107, 126, 126, 132, 132, 152, 152, 162, 162, 201, 201, 326, 326, 357, 357, 485, 485, 523, 523, 695, 695, 738, 738]}}, "density_of_states": {"bin_width_cm-1": 40, "percent_of_modes": [1, 9, 17, 19, 12, 2, 0, 4, 3, 5, 0, 1, 8, 4, 0, 0, 3, 6, 4, 1]}, "mean_frequency_cm-1": 283, "mean_frequency_by_element_cm-1": {"Pr": 102, "Ir": 145, "B": 512}, "debye_temperature_of_the_mean_frequency_K": 543, "widest_gap_cm-1": 118, "branch_groups": [{"branches": 18, "range_cm-1": [0, 208], "kinetic_energy_percent": {"Ir": 65, "Pr": 33}}, {"branches": 4, "range_cm-1": [283, 409], "kinetic_energy_percent": {"B": 97}}, {"branches": 2, "range_cm-1": [468, 494], "kinetic_energy_percent": {"B": 98}}, {"branches": 2, "range_cm-1": [505, 536], "kinetic_energy_percent": {"B": 99}}, {"branches": 4, "range_cm-1": [654, 800], "kinetic_energy_percent": {"B": 98}}], "zero_point_energy_meV_per_atom": 52.7, "vibrational_free_energy_meV_per_atom": {"50 K": 52, "100 K": 49, "200 K": 33, "298 K": 9, "600 K": -103, "1000 K": -309}, "vibrational_entropy_J_per_K_mol_atoms": {"50 K": 3.1, "100 K": 9.5, "200 K": 19.8, "298 K": 27.5, "600 K": 43.0, "1000 K": 55.3}, "isochoric_heat_capacity_J_per_K_mol_atoms": {"50 K": 6.1, "100 K": 12.1, "200 K": 17.7, "298 K": 20.6, "600 K": 23.6, "1000 K": 24.4}, "isochoric_specific_heat_at_298_K_J_per_g_K": 0.188, "mean_on_site_force_constant_N_per_m": {"Pr": 99, "Ir": 291, "B": 184}, "rms_displacement_along_one_axis_at_298_K_Å": {"Pr": 0.09, "Ir": 0.063, "B": 0.086}, "rms_displacement_along_one_axis_at_0_K_Å": {"Pr": 0.037, "Ir": 0.027, "B": 0.06}, "rms_displacement_by_axis_at_298_K_Å": {"Pr": {"a": 0.081, "b": 0.079, "c": 0.106}, "Ir": {"a": 0.065, "b": 0.061, "c": 0.064}, "B": {"a": 0.096, "b": 0.078, "c": 0.083}}}, "structure": {"origin_choice": 2, "cell": {"a": 6.072, "b": 9.417, "c": 10.595}, "sites": [["Pr", "8a", 0.125, 0.125, 0.125], ["Ir", "16g", 0.125, 0.125, 0.4947], ["B", "16f", 0.125, 0.4469, 0.125]], "relaxed_in": "r²SCAN", "starting_structure": "a calculated one from the Materials Project"}, "ground_state": {"method": "r²SCAN", "program": "our DFT code", "energy_above_hull_meV_per_atom": 0, "magnetic_order_without_4f_moments": "none"}, "notes_on_the_results": {"notes": ["The zone's boundary is listed only where a wave doubles the cell. The softest mode there has 77% of its kinetic energy on Pr and 20% on Ir. Pr moves furthest."]}, "run_times": {"this_property": ["Our DFT code, r²SCAN single point (10 atoms, 576 k-points): 41 s on 4 vCPUs (Intel Xeon).", "Our DFT code, r²SCAN single point, 40 runs: from 28 s (10 atoms, 576 k-points) to 2.2 min (20 atoms, 288 k-points) on 16 vCPUs (Intel Xeon), summing to 47 min.", "phonopy, phonon spectrum and thermal properties from given force constants (10 atoms): 2 s on 4 vCPUs (Intel Xeon).", "phonopy, phonon density of states from given force constants (10 atoms): 1 s on 4 vCPUs (Intel Xeon).", "phonopy, phonon dispersion from given force constants (10 atoms): 1 s on 4 vCPUs (Intel Xeon).", "Together these used 13 vCPU-hours."]}}